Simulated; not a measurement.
{"material": "amorphous Hf₀.₈Al₀.₂O₁.₁₆N₀.₅ on GaN", "family": "amorphous insulators on GaN and silicon carbide", "design": {"channel": "GaN", "host": "Hf", "guest": "Al", "share": 0.2, "nitrogen": 0.3}, "what": "one cell of amorphous Hf₀.₈Al₀.₂O₁.₁₆N₀.₅", "formula": "Al8Hf32N20O46", "method": "Quenched from the melt with the learned potential PET-MAD, which also gave the vibrations, and relaxed with its cell in r²SCAN (our DFT code). The gap with vibrations is from one snapshot, so its difference from the gap at rest is noisy. A gap is at Γ. It passes over one filled level for every 20 anions, and up to as many empty ones that are spread over fewer than ten atoms. The optical permittivity is from r²SCAN in VASP.", "check_against_measurements": {"summary": "Barriers for holes were compared with 18 photoemission values from three groups, mostly of simple oxides on GaN. A change of insulator within one group's values was 0.63 eV off, against 1.03 eV for predicting no change, but among the metal oxides alone it was hardly better than predicting no change. Barriers for electrons failed the same check (1.6 eV off, no better than no change), and oxynitrides, the interface's own dipole and the other properties are unchecked.", "properties": {"barrier for holes": {"bar": "missed, with an error in a change of 0.63 eV, where 0.5 was allowed and predicting no change gives 1.03", "least_change_taken_as_resolved": "0.65 eV"}}, "failed": {"barrier for electrons": "an error in a change of 1.63 eV, against a bar of 0.50 and 1.60 for predicting no change"}}, "known_limit": "Against 12 measured cases on GaN and SiC, ten of this method's conduction edges were within about 0.8 eV, as often high as low. MgO's was about 3 eV too low, and that of an oxide of Al and Ti 1.5 eV too high. So a change in the barrier for electrons between insulators was no better than predicting none.", "caveats": ["By our own rule, a cell is partly crystallised if its cations' strongest Bragg peak is over half a perfect crystal's. Glassy ones have 0.15 to 0.4 of it, and some lie between.", "The hybrid's gaps of these glasses can miss those of real films by about 2 eV either way. Silica's is 9.9 eV against a measured 8.9 (Afanas'ev and Stesmans, 2000), and MgO's barriers on GaN are 2.3 eV for holes and 0.1 for electrons, against a measured 1.2 and 2.8 (Supardan and colleagues, 2019)."], "quench_ps": 13.8, "partly_crystallised": false, "density_g_cm3": 8.547, "optical_permittivity_zz": 4.907, "gap_ev": {"r2scan": 3.334, "hse06": 4.202, "dielectric_dependent_pbe0": 4.575, "dielectric_dependent_pbe0_with_vibrations": 4.565}, "cations": {"Al": {"anions_around": 4.375, "median_bond_angstrom": 1.86}, "Hf": {"anions_around": 6.281, "median_bond_angstrom": 2.138}}, "largest_force_left_ev_angstrom": 0.052, "structure_from_learned_potential": {"lattice_angstrom": [[11.069, 0.0, 0.0], [0.0, 11.069, 0.0], [0.0, 0.0, 11.069]], "sites_fractional": [["Hf", 0.8165, 0.4158, 0.9298], ["Hf", 0.1247, 0.2878, 0.6051], ["Al", 0.0197, 0.2309, 0.9748], ["Hf", 0.1833, 0.9924, 0.5687], ["N", 0.4653, 0.3482, 0.0305], ["Hf", 0.6377, 0.4127, 0.4265], ["Hf", 0.2114, 0.9859, 0.0724], ["Hf", 0.5315, 0.0303, 0.5146], ["N", 0.1844, 0.4305, 0.472], ["O", 0.3842, 0.1134, 0.0389], ["O", 0.3, 0.6982, 0.2402], ["Hf", 0.4986, 0.0589, 0.2056], ["N", 0.6317, 0.1689, 0.1082], ["Hf", 0.6901, 0.6168, 0.1204], ["N", 0.5056, 0.9259, 0.6766], ["O", 0.1524, 0.6948, 0.9516], ["O", 0.7529, 0.2783, 0.3676], ["O", 0.2814, 0.9017, 0.9296], ["N", 0.6491, 0.4397, 0.2234], ["Hf", 0.3305, 0.306, 0.4155], ["O", 0.8341, 0.5077, 0.0863], ["Hf", 0.3013, 0.2695, 0.1116], ["N", 0.5571, 0.6752, 0.6276], ["N", 0.6668, 0.3552, 0.5978], ["O", 0.1028, 0.5418, 0.1626], ["Hf", 0.1395, 0.799, 0.8093], ["Hf", 0.0872, 0.4462, 0.312], ["Hf", 0.5008, 0.2829, 0.667], ["O", 0.4643, 0.1994, 0.507], ["Al", 0.891, 0.2357, 0.4295], ["Al", 0.6812, 0.8836, 0.983], ["N", 0.7898, 0.7852, 0.0819], ["N", 0.8728, 0.2711, 0.0533], ["N", 0.9923, 0.2799, 0.3045], ["N", 0.1926, 0.173, 0.4621], ["O", 0.8056, 0.7067, 0.6138], ["Al", 0.2951, 0.4543, 0.7484], ["O", 0.9177, 0.079, 0.4253], ["O", 0.5079, 0.6445, 0.0783], ["Hf", 0.9412, 0.9042, 0.0443], ["Al", 0.7878, 0.1246, 0.0571], ["O", 0.5581, 0.9973, 0.8986], ["N", 0.0892, 0.8775, 0.1576], ["O", 0.6838, 0.286, 0.859], ["Al", 0.5572, 0.3135, 0.1724], ["Hf", 0.542, 0.1896, 0.9442], ["O", 0.9757, 0.5328, 0.5711], ["Hf", 0.6494, 0.7528, 0.4727], ["O", 0.4218, 0.1693, 0.7983], ["N", 0.4759, 0.4529, 0.7602], ["Hf", 0.7841, 0.2542, 0.6962], ["O", 0.3188, 0.592, 0.6469], ["O", 0.5849, 0.9026, 0.1158], ["O", 0.9389, 0.2449, 0.8247], ["O", 0.6403, 0.7197, 0.2702], ["Hf", 0.0867, 0.1126, 0.3246], ["Hf", 0.8856, 0.628, 0.4489], ["O", 0.3118, 0.3227, 0.6458], ["O", 0.1979, 0.1331, 0.186], ["O", 0.2961, 0.5031, 0.9049], ["N", 0.062, 0.0683, 0.973], ["O", 0.2345, 0.7513, 0.4874], ["O", 0.0647, 0.6448, 0.3844], ["Hf", 0.3902, 0.7972, 0.5856], ["O", 0.4735, 0.7615, 0.4162], ["Hf", 0.6798, 0.9715, 0.7504], ["Hf", 0.7403, 0.8876, 0.2459], ["N", 0.2695, 0.8845, 0.7004], ["O", 0.8483, 0.019, 0.1689], ["O", 0.4613, 0.4444, 0.4814], ["O", 0.7072, 0.576, 0.4462], ["O", 0.9856, 0.867, 0.8705], ["Hf", 0.7006, 0.6425, 0.7421], ["O", 0.9829, 0.4952, 0.8987], ["Hf", 0.1603, 0.783, 0.3063], ["Al", 0.9864, 0.5235, 0.7353], ["O", 0.7021, 0.9168, 0.5673], ["Hf", 0.9835, 0.0427, 0.7938], ["N", 0.5991, 0.9779, 0.3449], ["Hf", 0.1325, 0.5272, 0.9937], ["O", 0.1142, 0.9412, 0.4005], ["N", 0.0258, 0.9177, 0.6433], ["O", 0.0803, 0.6593, 0.7154], ["Hf", 0.4577, 0.774, 0.2259], ["O", 0.6263, 0.1366, 0.6742], ["O", 0.6668, 0.5472, 0.9289], ["Hf", 0.8863, 0.9349, 0.5281], ["O", 0.1306, 0.1264, 0.6985], ["O", 0.3598, 0.9307, 0.2031], ["O", 0.9332, 0.2803, 0.5765], ["N", 0.4406, 0.2339, 0.2642], ["Hf", 0.1555, 0.5969, 0.551], ["O", 0.6848, 0.7982, 0.8372], ["N", 0.7924, 0.0103, 0.9282], ["Al", 0.4697, 0.5385, 0.6161], ["O", 0.8987, 0.4987, 0.3209], ["O", 0.8368, 0.0669, 0.6785], ["Hf", 0.8305, 0.3671, 0.213], ["O", 0.1508, 0.3227, 0.0091], ["O", 0.3638, 0.9651, 0.4929], ["N", 0.8344, 0.8068, 0.393], ["Hf", 0.3901, 0.9869, 0.8091], ["O", 0.2478, 0.3668, 0.2552], ["O", 0.8216, 0.4876, 0.7519], ["Hf", 0.4775, 0.5061, 0.943], ["O", 0.1307, 0.4356, 0.7226]]}, "structure_after_r2scan": {"lattice_angstrom": [[11.078, -0.186, 0.006], [-0.186, 10.889, 0.113], [0.006, 0.113, 11.188]], "sites_fractional": [["Hf", 0.8157, 0.4193, 0.9326], ["Hf", 0.1275, 0.287, 0.6018], ["Al", 0.0191, 0.2332, 0.974], ["Hf", 0.1861, 0.9875, 0.5636], ["N", 0.4677, 0.3473, 0.0299], ["Hf", 0.6392, 0.4081, 0.4288], ["Hf", 0.2049, 0.9887, 0.067], ["Hf", 0.5368, 0.0339, 0.5128], ["N", 0.1879, 0.4342, 0.4705], ["O", 0.3805, 0.109, 0.0452], ["O", 0.3, 0.6767, 0.2497], ["Hf", 0.491, 0.0529, 0.2098], ["N", 0.629, 0.1668, 0.1115], ["Hf", 0.687, 0.6154, 0.1208], ["N", 0.504, 0.9285, 0.6759], ["O", 0.1444, 0.6983, 0.9501], ["O", 0.7538, 0.2748, 0.3721], ["O", 0.2706, 0.9058, 0.9248], ["N", 0.6517, 0.438, 0.2275], ["Hf", 0.3327, 0.3096, 0.4144], ["O", 0.8321, 0.5107, 0.0862], ["Hf", 0.3013, 0.2711, 0.1164], ["N", 0.5642, 0.6779, 0.6286], ["N", 0.6696, 0.3598, 0.6006], ["O", 0.0968, 0.5366, 0.1537], ["Hf", 0.1328, 0.8028, 0.8059], ["Hf", 0.0921, 0.453, 0.3101], ["Hf", 0.502, 0.2836, 0.6684], ["O", 0.4723, 0.2063, 0.5054], ["Al", 0.8914, 0.234, 0.432], ["Al", 0.6706, 0.8846, 0.985], ["N", 0.7797, 0.7878, 0.0841], ["N", 0.8745, 0.2741, 0.0538], ["N", 0.9929, 0.2833, 0.3074], ["N", 0.195, 0.1736, 0.4607], ["O", 0.8126, 0.7192, 0.6143], ["Al", 0.2973, 0.4543, 0.7458], ["O", 0.9185, 0.076, 0.43], ["O", 0.5061, 0.6398, 0.0774], ["Hf", 0.9355, 0.9035, 0.042], ["Al", 0.7847, 0.1253, 0.058], ["O", 0.5517, 0.99, 0.9003], ["N", 0.0854, 0.8723, 0.153], ["O", 0.6845, 0.2857, 0.8623], ["Al", 0.5575, 0.3119, 0.1733], ["Hf", 0.5417, 0.1881, 0.9484], ["O", 0.9763, 0.5368, 0.5698], ["Hf", 0.6499, 0.7508, 0.4707], ["O", 0.4239, 0.1695, 0.8014], ["N", 0.4768, 0.4538, 0.7585], ["Hf", 0.7859, 0.2583, 0.6986], ["O", 0.3232, 0.5949, 0.6407], ["O", 0.574, 0.9006, 0.1187], ["O", 0.9436, 0.2422, 0.8238], ["O", 0.6362, 0.7152, 0.2717], ["Hf", 0.0845, 0.1149, 0.3257], ["Hf", 0.89, 0.6309, 0.4438], ["O", 0.3138, 0.3234, 0.6435], ["O", 0.194, 0.1312, 0.1859], ["O", 0.2986, 0.5094, 0.8991], ["N", 0.0586, 0.0687, 0.9736], ["O", 0.234, 0.7638, 0.4877], ["O", 0.0705, 0.65, 0.38], ["Hf", 0.3913, 0.7953, 0.5872], ["O", 0.4723, 0.756, 0.4206], ["Hf", 0.6772, 0.9693, 0.7511], ["Hf", 0.7372, 0.8899, 0.2466], ["N", 0.2701, 0.8813, 0.6985], ["O", 0.8498, 0.0211, 0.1684], ["O", 0.4658, 0.4487, 0.4807], ["O", 0.7119, 0.5751, 0.4487], ["O", 0.977, 0.8679, 0.8698], ["Hf", 0.7059, 0.6442, 0.7403], ["O", 0.9857, 0.4911, 0.896], ["Hf", 0.1743, 0.7934, 0.2989], ["Al", 0.9901, 0.5192, 0.7329], ["O", 0.6973, 0.9198, 0.5653], ["Hf", 0.9869, 0.0461, 0.7912], ["N", 0.5976, 0.9766, 0.3443], ["Hf", 0.1349, 0.5268, 0.9888], ["O", 0.1126, 0.9425, 0.3977], ["N", 0.0282, 0.9153, 0.6458], ["O", 0.0871, 0.6561, 0.715], ["Hf", 0.4551, 0.7612, 0.2305], ["O", 0.6301, 0.1395, 0.6773], ["O", 0.6684, 0.5478, 0.9278], ["Hf", 0.884, 0.9278, 0.5358], ["O", 0.1371, 0.1241, 0.6962], ["O", 0.3457, 0.9143, 0.2168], ["O", 0.9342, 0.2787, 0.5769], ["N", 0.4372, 0.2312, 0.2644], ["Hf", 0.1574, 0.6009, 0.5473], ["O", 0.6807, 0.7951, 0.8387], ["N", 0.7836, 0.0134, 0.9325], ["Al", 0.473, 0.5398, 0.6136], ["O", 0.9013, 0.5023, 0.3194], ["O", 0.8381, 0.0614, 0.6818], ["Hf", 0.8327, 0.3681, 0.2144], ["O", 0.1549, 0.3219, 0.0097], ["O", 0.3688, 0.9689, 0.4916], ["N", 0.8314, 0.8094, 0.3912], ["Hf", 0.3889, 0.9854, 0.8073], ["O", 0.2513, 0.3716, 0.2555], ["O", 0.8249, 0.4853, 0.7516], ["Hf", 0.4787, 0.5076, 0.9391], ["O", 0.1327, 0.4324, 0.7192]]}, "run_times": ["r²SCAN and HSE06 on the channel's crystal in our DFT code (4 atoms): 11 s on 16 vCPUs (Intel Xeon).", "melt, quench and vibrations of the glass with PET-MAD, 6 runs (106 atoms): 945 to 2,847 s each on 4 vCPUs (AMD EPYC, Intel Xeon).", "r²SCAN relaxation of the glass in our DFT code, 6 runs (106 atoms): 215 to 670 s each on 16 vCPUs (AMD EPYC, Intel Xeon).", "levels of the glass in our DFT code, once with HSE06 and twice with dielectric-dependent PBE0, 6 runs (106 atoms): 436 to 1,176 s each on 16 vCPUs (AMD EPYC, Intel Xeon).", "melt and quench of the insulator on the channel with PET-MAD, 10 runs (282 atoms): 505 to 1,475 s each on 16 vCPUs (AMD EPYC, Intel Xeon).", "r²SCAN relaxation of the stack in our DFT code, 10 runs (372 atoms): 505 to 1,311 s each on 16 vCPUs (Intel Xeon)."]}